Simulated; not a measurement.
{"formula": "MgHgO2", "space_group": "C2/c", "property": "lattice thermal conductivity", "of": {"temperature_K": 300}, "method": {"name": "the phonons' Boltzmann equation with three-phonon, four-phonon and isotope scattering, and wave-like tunnelling between branches, on forces from r²SCAN", "program": "The DFT code, phono3py 4.13 and FourPhonon 1.3, with our own scripts for the force constants", "known_error": "In our test of r²SCAN near 300 K on 44 crystals that are bonded in three dimensions, it lay typically 13% above single crystals' measured values and 50% above polycrystals', and one in ten was off by a factor of 2."}, "notes": ["The crystal is taken as perfectly ordered, and any mixing of its elements on one kind of site, as in a solid solution, would usually lower the conductivity, and greatly if their masses differ widely.", "The conductivity is a mean over directions, for the perfect lattice as it is at 0 K, whether or not that survives to this temperature.", "The force constants were fitted to the forces in 178 randomly displaced supercells, with Born charges found by perturbation theory with r²SCAN.", "The strongest bonds set the cubic forces' share, which says little of a loosely held atom.", "The carriers' medians are weighted by the heat that each mode carries, and that of the free path needn't be the product of the other two. These medians follow whichever modes still carry the heat, so more scattering can raise them.", "Branches are counted from the lowest at each wavevector.", "The phonons' mesh has 1,350 wavevectors, and a listed mode's share of the heat is that of all its equivalent wavevectors together. The modes nearest Γ also stand for the longer waves that the mesh misses, so their shares, and those of the lowest frequencies, depend on the mesh.", "Tunnelling between branches is in the conductivity, and is left out of the shares of the heat and of the medians.", "The grains' walls are taken to scatter every phonon. The values by axis within one grain have the bulk crystal's tunnelling.", "Wavevectors q are in the reciprocal axes of the conventional cell.", "The values leave out spin–orbit coupling.", "The remaining notes are on the crystal's structure and ground state.", "The gap in r²SCAN is typically 20 to 30% too narrow, by our tests."], "values": {"conductivity_W_per_m_K": 12, "conductivity_by_axis_W_per_m_K": {"a": 15, "b": 10, "c": 13}, "principal_conductivities_W_per_m_K": [10, 12, 15], "isotopically_pure_conductivity_W_per_m_K": 12, "conductivity_in_100_nm_grains_W_per_m_K": 8.5, "conductivity_by_axis_within_one_100_nm_grain_W_per_m_K": {"a": 8.3, "b": 8.0, "c": 10}, "frequency_below_which_heat_is_carried_in_100_nm_grains_cm-1": {"50%": 83, "90%": 227}, "percent_of_heat_by_the_lowest_three_branches_in_100_nm_grains": 43, "lattice_thermal_diffusivity_mm2_per_s": 4.8, "isochoric_heat_capacity_MJ_per_m3_K": 2.58, "heat_carriers": {"median_free_path_nm": 29, "median_speed_km_per_s": 2.6, "median_lifetime_ps": 14, "percent_of_heat_capacity_that_carries_half_the_heat": 3.8}, "frequency_below_which_heat_is_carried_cm-1": {"50%": 68, "90%": 203}, "percent_of_heat_by_frequency_cm-1": {"0 to 50": 32, "50 to 100": 38, "100 to 150": 13, "150 to 200": 7, "200 to 250": 5, "250 to 300": 2, "over 300": 3}, "percent_of_heat_by_branch": {"1": 18, "2": 21, "3": 16, "4": 13, "5": 6, "6": 7, "7 to 24": 20}, "modes_that_carry_the_most_heat": [{"branch": 2, "at": "q = (0, 0, 1/9)", "equivalent_wavevectors": 2, "frequency_cm-1": 16, "speed_km_per_s": 4.9, "lifetime_ps": 230, "percent_of_heat": 5.1}, {"branch": 3, "at": "q = (1/5, 0, 0)", "equivalent_wavevectors": 2, "frequency_cm-1": 36, "speed_km_per_s": 6.0, "lifetime_ps": 69, "percent_of_heat": 1.8}, {"branch": 1, "at": "q = (1/5, 1/15, −1/9)", "equivalent_wavevectors": 4, "frequency_cm-1": 25, "speed_km_per_s": 3.7, "lifetime_ps": 74, "percent_of_heat": 1.6}, {"branch": 2, "at": "q = (1/5, 0, −1/9)", "equivalent_wavevectors": 2, "frequency_cm-1": 23, "speed_km_per_s": 4.6, "lifetime_ps": 75, "percent_of_heat": 1.4}, {"branch": 1, "at": "q = (0, 1/15, 1/9)", "equivalent_wavevectors": 4, "frequency_cm-1": 20, "speed_km_per_s": 3.5, "lifetime_ps": 65, "percent_of_heat": 1.3}, {"branch": 2, "at": "q = (1/5, 1/15, 0)", "equivalent_wavevectors": 4, "frequency_cm-1": 29, "speed_km_per_s": 3.0, "lifetime_ps": 61, "percent_of_heat": 0.9}, {"branch": 3, "at": "q = (1/5, 1/15, 0)", "equivalent_wavevectors": 4, "frequency_cm-1": 41, "speed_km_per_s": 4.4, "lifetime_ps": 24, "percent_of_heat": 0.8}, {"branch": 2, "at": "q = (0, 0, 2/9)", "equivalent_wavevectors": 2, "frequency_cm-1": 31, "speed_km_per_s": 4.5, "lifetime_ps": 49, "percent_of_heat": 0.6}], "heat_capacity_weighted_anharmonic_linewidth_percent_of_frequency": 2.3, "cubic_forces_at_classical_thermal_displacements_percent_of_harmonic": 17, "four_phonon_percent_of_heat_carrying_phonons_scattering": 9, "tunnelling_percent_of_conductivity": 3}, "structure": {"cell": {"a": 12.471, "b": 3.141, "c": 5.713, "beta": 111.36}, "sites": [["Mg", "4c", 0.25, 0.25, 0], ["Hg", "4a", 0, 0, 0], ["O", "8f", 0.1598, 0.2361, 0.5985]], "relaxed_in": "r²SCAN", "starting_structure": "a calculated one from the Alexandria database"}, "ground_state": {"method": "r²SCAN", "program": "dft", "energy_above_hull_meV_per_atom": 48, "magnetic_order": "none"}, "notes_on_the_results": {"notes": ["The direction of the lowest principal value lies along b.", "The conductivity would be 13% higher without four-phonon scattering, and 2% lower in the relaxation-time approximation.", "Our own correction for the longest sound waves, which phono3py's mesh samples poorly, gives 8% of the conductivity.", "Tunnelling isn't calculated again for the mean values without four-phonon scattering, with one isotope of each element and in grains, but is held at 0.32 W/(m K).", "By the fitted force constants, the lowest optical mode at Γ is 44 cm⁻¹, moving the atoms mostly along b, with 98% of its kinetic energy on Hg; and the lowest mode of the waves that double the cell, at the zone-boundary point q = (1, 0, 0), is 39 cm⁻¹, moving the atoms mostly along b, with 98% of its kinetic energy on Hg. Under 40 cm⁻¹ the fit can be off by tens of cm⁻¹, and can hide a weak instability.", "A separate calculation of its harmonic spectrum, by frozen waves, found no imaginary mode at its own wavevectors.", "The remaining notes are on the crystal's structure and ground state.", "The crystal lies 48 meV per atom above another structure of this formula, one built by analogy with a form of CaHgO₂, in space group R-3m."]}, "run_times": {"this_property": ["Drawing of randomly displaced supercells: 2 s on 4 vCPUs (AMD EPYC).", "r²SCAN single point, 182 runs: from 5 s (24 atoms, 2×2×2 k-mesh) to 32 s (40 atoms, 12 k-points) on 4 vCPUs (AMD EPYC), summing to 45 min.", "r²SCAN DFPT permittivity and Born charges with their ground state (8 atoms, 160 k-points, further k-points of its own for the field's response): 11 s on 16 vCPUs (AMD EPYC).", "phono3py and FourPhonon, phonon Boltzmann transport with three-phonon scattering and randomly sampled four-phonon processes, after a fit of force constants to given forces (8 atoms, 1,350 three-phonon q-points): 6.3 min on 16 vCPUs (AMD EPYC).", "Together these used 4.7 vCPU-hours."]}}